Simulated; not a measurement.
{"formula": "MgSeO4", "space_group": "Pnma", "property": "point defect", "of": {"defect": "F on O's site", "site": ["O", "8d", 0.1247, 0.0467, 0.3281]}, "method": {"name": "HSE06 supercell at one k-point, with the atoms held where r²SCAN left them after a search in PBEsol, and corrected for its size", "program": "VASP 6.6.1, with our DFT code for the band gap and the permittivities, and pydefect 0.10.1 for the correction"}, "notes": ["Only the nearest neighbours are listed, so longer bonds may be left out.", "The remaining notes are on the crystal's structure and ground state.", "The gap in r²SCAN is typically 20 to 30% too narrow, by our tests."], "caution": "Some of these results are doubtful; see the notes after them.", "structure": {"cell": {"a": 9.035, "b": 6.712, "c": 4.918}, "sites": [["Mg", "4a", 0, 0, 0], ["Se", "4c", 0.1808, 0.25, 0.4756], ["O", "4c", 0.1219, 0.25, 0.7941], ["O", "4c", 0.3644, 0.25, 0.4444], ["O", "8d", 0.1247, 0.0467, 0.3281]], "relaxed_in": "r²SCAN", "starting_structure": "a calculated one from the Materials Project"}, "values": {"host_band_gap_eV": 5.63, "stable_charges": [1, -1], "transition_levels": [{"charges": "+1/-1", "above_valence_band_eV": 2.84, "below_conduction_band_eV": 2.79}]}, "ground_state": {"method": "r²SCAN", "program": "our DFT code", "energy_above_hull_meV_per_atom": 0, "magnetic_order": "none"}, "notes_on_the_results": {"notes": ["Charges from +1 to −1 were calculated, in a supercell of 96 atoms whose images lie 11.3 Å apart. There, at one mean-value k-point, away from Γ, VASP relaxed 14 defect structures with PBEsol, and then, with r²SCAN, the best at each charge that the defect held. A relaxation stops, often at its first step in the second functional, once it is predicted to gain under 4 meV more in the first or 8 meV in the second, and that gain is counted. One that runs out of steps may have up to 50 meV left. The size correction (after Kumagai and Oba) uses a static permittivity of 7.2 to 8.5 by axis. Of three sites it is on the one that is lowest at a charge of +1, by 0.03 and 0.18 eV in PBEsol. Its other charges were started only there, and on another site its levels may differ.", "VASP then ran HSE06 on four of the defect's structures and on the perfect cell, with the atoms held. Those are the states that were stable in r²SCAN or might become so, and the hybrid hasn't tested any other charge. The valence-band top is the perfect cell's highest level, moved by r²SCAN's step from its k-point to the true top, and the gap of 5.6 eV is HSE06's by our DFT code.", "As the Fermi level rises through the gap, the defect's charge goes from +1 to −1. (+1/−1) lies 2.84 eV above the valence-band top and 2.79 eV below the conduction-band bottom. It takes more than one electron at once (negative U), and there the charge 0 lies 0.31 eV higher.", "Counting from the valence-band top, the study from r²SCAN's energies, in the same gap, has (+1/−1) at 2.79 eV.", "At a charge of +1, it has 1 Se at 1.80 Å and 1 Mg at 2.11 Å, where O had 1 Se at 1.63 Å and 1 Mg at 1.99 Å. At a charge of −1, it has 2 Mg at 1.93 to 1.96 Å, where O had 1 Se at 1.63 Å and 1 Mg at 1.99 Å (of which 1 Se is now 3.08 Å away), and lies 0.7 Å off the site, and one Mg atom has moved 1.1 Å towards the defect's site.", "HSE06 often makes so wide a gap too narrow, by a few tenths of an eV or, in the widest, by over 2 eV, so levels may lie further from one edge or both than is given, and one just inside the true gap may be missed.", "Another form of this crystal is 2 meV per atom lower, so this one may be unstable to a distortion that this supercell can't hold."], "on_the_method": {"known_error": "Twenty donors' levels were 0.13 eV from measured ones on average, but the eight deeper than 0.1 eV were 0.3 off and the worst 1.2."}}, "run_times": {"this_property": ["Our DFT code, r²SCAN single point (24 atoms, 36 k-points): 13 s on 4 vCPUs (AMD EPYC).", "Our DFT code, HSE06 single point with band energies (24 atoms, 16 k-points, bands at 2 k-points): 80 s on 16 vCPUs (AMD EPYC).", "Our DFT code, r²SCAN single point with band energies (24 atoms, 90 k-points, bands at 4 k-points): 21 s on 4 vCPUs (AMD EPYC).", "Our DFT code, r²SCAN DFPT Γ-point phonons, permittivity and Born charges with their ground state (24 atoms, 36 k-points, further k-points of its own for the field's response): 57 s on 16 vCPUs (AMD EPYC).", "pydefect, finite-size charge corrections, 20 runs: 2 to 5 s each on 4 vCPUs, summing to 61 s.", "Its runs, timed or not, include those on the perfect crystal, and the semilocal search for the defect's structures."]}}